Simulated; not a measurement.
{"material": "P6/mmm LaCu₂(10-11) on Fm-3m YP(100)", "family": "joints between two conductors", "design": {"substrate": "YP", "film": "LaCu2", "fit": 1}, "method": "One abrupt interface between two stoichiometric slabs in vacuum, at 0 K, with the film strained to the substrate. Indices are on the axes of each space group's standard setting. Each crystal was relaxed beforehand in r²SCAN+rVV10 in VASP. The learned potential PET-MAD ranked its faces and endings, and with D3 chose the arrangement, and but for magnetic metals and some other magnets set the film's thinning and inner displacements and each slab's far face, which DFT holds as they are. r²SCAN+rVV10 in our DFT code (PAW, 480 eV, dipole correction) relaxed up to 6 Å on each side of the interface, and the same atoms of each slab alone, for up to three pairs of endings. The values are those of the pair with the highest work of separation less the cost of its two cuts, which is the potential's less what the bare slabs gain in DFT.", "check_against_measurements": {"summary": "The works were compared with published values for 30 pairs. The 6 pairs of solid elements, whose values rest on estimated surface energies, were 0.27 J/m² off (root mean square), but the 24 of a metal on a carbide, nitride or boride, mostly measured as liquid drops and then raised by 28% (the median by which the solid metals' calculated surface energies exceed their liquids' measured surface tensions), were 1.3 J/m² too high on average, and their differences hardly beat predicting none (1.15 against 1.26 J/m²). The work functions of 41 faces, nearly all of elements, were 0.31 eV off, and 0.11 eV too low on average. Works between other compounds, and the distance, are unchecked. About a fifth of the library was added after this comparison: most of its magnets, ordered alloys and semimetals, every crystal of over 24 atoms, and those with Pr, Nd or a noble gas.", "properties": {"work of separation": {"bar": "missed, with an error in a change of 1.18 J/m², against a bar of 0.45 and 1.44 for predicting no change", "least_change_taken_as_resolved": "1.45 J/m²"}, "contact potential": {"bar": "missed, with an error in a change of 0.41 eV, against a bar of 0.30 and 0.82 for predicting no change", "least_change_taken_as_resolved": "0.45 eV"}}}, "warnings": ["Nothing tests how far the two crystals would react in time, or whether this interface could be grown. Other faces, endings or oxygen contents can give very different values."], "caution": "Some of these results are doubtful; see the notes after them.", "substrate": {"formula": "YP", "space_group": "Fm-3m", "lattice_lengths_A": [5.67, 5.67, 5.67], "face": "(100)", "cells_in_the_ending": 1, "outer_planes_before_relaxing": "YP, YP at 2.8 Å", "on_the_relaxed_bare_face": "each element's outermost atom lies at a depth of 0.0 Å for P and 0.1 Å for Y", "bare_work_function_eV": 4.02}, "film": {"formula": "LaCu2", "space_group": "P6/mmm", "lattice_lengths_A": [4.283, 4.283, 3.848], "face": "(10-11)", "cells_in_the_ending": 1, "outer_planes_before_relaxing": "Cu, La at 0.4 Å, Cu at 0.9 Å, Cu at 2.7 Å", "on_the_relaxed_bare_face": "each element's outermost atom lies at a depth of 0.0 Å for La and 0.2 Å for Cu", "note": "The lattice lengths are the unstrained crystal's, and the bare levels the strained film's.", "bare_work_function_eV": 2.87}, "fit": "5 cells of LaCu₂(10-11) on 7 of YP(100), with [2-1-1-3] along [001], in 112.5 Å² and 145 atoms; the film is strained by +0.9% and −2.6% in the plane and +1.2% along its normal", "values": {"work_of_separation_J_per_m2": 1.66, "shortest_distance_across_A": 2.25, "contact_potential_eV": -1.15}, "standard_errors": {}, "definitions": {"work_of_separation_J_per_m2": "The energy to part the interface into two relaxed slabs, with the film still strained.", "shortest_distance_across_A": "The shortest distance between an atom of the substrate and one of the film.", "contact_potential_eV": "The film's work function less the substrate's, on the bare faces that join."}, "search": ["the learned potential PET-MAD, with D3's dispersion, relaxed 32 placings, and has a work of separation of 1.60 J/m² for this one", "YP ends, before relaxing and in one cell of its face, in YP, YP at 2.8 Å", "LaCu₂ ends, before relaxing and in one cell of its face, in Cu, La at 0.4 Å, Cu at 0.9 Å, Cu at 2.7 Å"], "other_endings": [], "bonding": "shortest distance across 2.25 Å (Cu–P, the film's atom first); contacts within 1.17 times their covalent radii and 0.7 Å of both atoms' shortest: Cu–P 4.4 per nm² at 2.25–2.54 Å, Cu–Y 8.0 per nm² at 2.84–3.73 Å, La–P 3.6 per nm² at 2.95–3.12 Å, La–Y 3.6 per nm² at 3.47–3.92 Å", "structure": {"cell_A": [[4.009, 4.009, 0.0], [-16.036, 12.027, 0.0], [0.0, 0.0, 38.4]], "symbols": "Y P Y P Y P Y P Y P Y P Y P Y P Y P Y P Y P Y P Y P Y P Y P Y P Y P Y P Y P Y P Y P Y P Y P Y P Y P Y P Y P Y P Y P Y P Y P Y P Y P Y P Y P Cu La Cu Cu La Cu Cu La Cu Cu La Cu Cu La Cu Cu La Cu Cu La Cu Cu La Cu Cu La Cu Cu La Cu Cu La Cu Cu La Cu Cu La Cu Cu La Cu Cu La Cu Cu La Cu Cu La Cu Cu La Cu Cu La Cu Cu La Cu Cu La Cu Cu La Cu Cu La Cu Cu La Cu Cu La Cu", "substrate_atoms": 70, "positions_from_the_learned_potential_A": [[-12.03, 12.03, 6.89], [-10.02, 14.03, 6.77], [-10.02, 14.03, 9.62], [-12.03, 12.03, 9.65], [-12.03, 12.03, 12.46], [-10.02, 14.03, 12.46], [-10.01, 14.01, 15.28], [-12.04, 12.02, 15.29], [-12.1, 12.05, 18.03], [-10.03, 14.0, 18.12], [-8.02, 8.02, 6.89], [-6.01, 10.03, 6.77], [-6.01, 10.02, 9.62], [-8.02, 8.02, 9.65], [-8.02, 8.02, 12.46], [-6.01, 10.02, 12.46], [-6.01, 10.04, 15.27], [-8.01, 8.03, 15.28], [-7.98, 8.01, 17.99], [-5.96, 10.01, 18.13], [-8.02, 12.03, 6.89], [-10.02, 10.03, 6.77], [-10.02, 10.02, 9.62], [-8.02, 12.03, 9.65], [-8.02, 12.03, 12.46], [-10.02, 10.02, 12.46], [-10.02, 10.04, 15.32], [-8.0, 12.03, 15.34], [-7.95, 12.05, 18.15], [-10.0, 10.08, 18.3], [-4.01, 4.01, 6.89], [-2.0, 6.02, 6.77], [-2.0, 6.02, 9.62], [-4.01, 4.01, 9.65], [-4.01, 4.01, 12.46], [-2.0, 6.01, 12.46], [-1.99, 6.01, 15.28], [-4.01, 4.01, 15.32], [-4.02, 4.01, 18.13], [-2.0, 6.01, 18.13], [-4.01, 8.02, 6.89], [-6.01, 6.02, 6.77], [-6.01, 6.02, 9.62], [-4.01, 8.02, 9.65], [-4.01, 8.02, 12.46], [-6.01, 6.01, 12.46], [-6.01, 6.0, 15.28], [-4.01, 8.01, 15.26], [-4.03, 7.98, 17.95], [-6.05, 5.99, 18.24], [-0.0, 0.0, 6.89], [2.0, 2.01, 6.77], [2.0, 2.01, 9.62], [4.01, 4.01, 9.65], [0.0, 0.0, 12.46], [-14.03, 14.03, 12.46], [1.98, 1.99, 15.28], [3.99, 3.99, 15.26], [-12.06, 15.92, 17.94], [1.89, 1.94, 18.2], [-0.0, 4.01, 6.89], [-2.0, 2.01, 6.77], [-2.0, 2.01, 9.62], [-0.0, 4.01, 9.65], [-0.0, 4.01, 12.46], [-2.0, 2.0, 12.46], [-2.0, 2.02, 15.31], [0.01, 4.02, 15.3], [0.06, 4.05, 18.05], [-1.9, 2.03, 18.26], [0.93, 4.25, 31.51], [-1.77, 5.47, 31.63], [-2.95, 2.62, 30.98], [-1.0, 3.45, 29.57], [1.76, 4.57, 28.77], [-1.04, 5.76, 28.59], [0.44, 6.37, 26.67], [-0.77, 3.53, 26.22], [2.02, 4.69, 25.78], [-0.29, 1.38, 24.06], [-3.12, 2.5, 23.55], [-0.33, 3.7, 23.15], [1.17, 4.28, 21.24], [-0.02, 1.52, 20.99], [-2.82, 2.55, 20.35], [-4.68, 4.25, 31.51], [-3.38, 9.47, 31.63], [-4.55, 6.63, 30.98], [-2.6, 7.45, 29.57], [-3.86, 4.57, 28.77], [-6.66, 5.76, 28.59], [-5.17, 6.37, 26.67], [-2.38, 7.54, 26.22], [-3.6, 4.69, 25.78], [-1.91, 5.38, 24.09], [-4.71, 6.56, 23.53], [-1.88, 7.75, 23.22], [-4.37, 4.22, 21.31], [-1.74, 5.57, 21.05], [-4.65, 6.44, 20.26], [-6.28, 8.26, 31.51], [-8.99, 9.47, 31.63], [-6.15, 10.64, 30.98], [-8.21, 7.45, 29.57], [-5.46, 8.58, 28.77], [-8.26, 9.77, 28.59], [-6.77, 10.38, 26.67], [-7.99, 7.54, 26.22], [-5.2, 8.7, 25.78], [-3.49, 9.41, 24.11], [-6.33, 10.52, 23.55], [-7.51, 7.71, 23.19], [-6.04, 8.3, 21.25], [-7.28, 5.51, 21.07], [-6.1, 10.6, 20.32], [-7.89, 12.27, 31.51], [-10.59, 13.48, 31.63], [-11.77, 10.64, 30.98], [-9.82, 11.46, 29.57], [-11.07, 8.58, 28.77], [-9.86, 13.78, 28.59], [-12.39, 10.38, 26.67], [-9.59, 11.54, 26.22], [-10.81, 8.7, 25.78], [-9.13, 9.39, 24.1], [-11.94, 10.58, 23.54], [-9.13, 11.73, 23.23], [-7.64, 12.24, 21.33], [-8.94, 9.49, 21.12], [-11.55, 10.46, 20.28], [-13.5, 12.27, 31.51], [-0.17, 1.46, 31.63], [-13.37, 14.65, 30.98], [-11.42, 15.47, 29.57], [-12.68, 12.59, 28.77], [0.56, 1.75, 28.59], [2.05, 2.37, 26.67], [-15.21, 11.54, 26.22], [-12.42, 12.71, 25.78], [-10.71, 13.45, 24.09], [2.53, 2.56, 23.5], [-14.67, 11.79, 23.13], [-13.08, 12.27, 21.21], [-10.39, 13.59, 21.03], [-13.29, 14.59, 20.31]], "relaxed_positions_A": [[-12.03, 12.03, 6.89], [-10.02, 14.03, 6.77], [-10.02, 14.03, 9.62], [-12.03, 12.03, 9.65], [-12.03, 12.03, 12.46], [-10.02, 14.03, 12.46], [-10.02, 14.02, 15.26], [-12.04, 12.03, 15.29], [-12.1, 12.06, 18.01], [-10.03, 14.01, 18.15], [-8.02, 8.02, 6.89], [-6.01, 10.03, 6.77], [-6.01, 10.02, 9.62], [-8.02, 8.02, 9.65], [-8.02, 8.02, 12.46], [-6.01, 10.02, 12.46], [-6.02, 10.04, 15.27], [-8.02, 8.03, 15.3], [-7.99, 8.01, 17.99], [-5.97, 10.02, 18.15], [-8.02, 12.03, 6.89], [-10.02, 10.03, 6.77], [-10.02, 10.02, 9.62], [-8.02, 12.03, 9.65], [-8.02, 12.03, 12.46], [-10.02, 10.02, 12.46], [-10.03, 10.04, 15.3], [-8.01, 12.03, 15.34], [-7.98, 12.05, 18.12], [-10.02, 10.08, 18.32], [-4.01, 4.01, 6.89], [-2.0, 6.02, 6.77], [-2.0, 6.02, 9.62], [-4.01, 4.01, 9.65], [-4.01, 4.01, 12.46], [-2.0, 6.01, 12.46], [-2.0, 6.01, 15.28], [-4.01, 4.01, 15.32], [-4.03, 4.02, 18.09], [-2.03, 6.02, 18.17], [-4.01, 8.02, 6.89], [-6.01, 6.02, 6.77], [-6.01, 6.02, 9.62], [-4.01, 8.02, 9.65], [-4.01, 8.02, 12.46], [-6.01, 6.01, 12.46], [-6.01, 6.0, 15.27], [-4.02, 8.01, 15.26], [-4.04, 7.99, 17.92], [-6.05, 5.99, 18.24], [-0.0, 0.0, 6.89], [2.0, 2.01, 6.77], [2.0, 2.01, 9.62], [4.01, 4.01, 9.65], [0.0, 0.0, 12.46], [-14.03, 14.03, 12.46], [1.98, 2.0, 15.26], [4.0, 4.0, 15.26], [-12.05, 15.95, 17.92], [1.91, 1.96, 18.19], [-0.0, 4.01, 6.89], [-2.0, 2.01, 6.77], [-2.0, 2.01, 9.62], [-0.0, 4.01, 9.65], [0.0, 4.01, 12.46], [-2.0, 2.0, 12.46], [-2.0, 2.03, 15.29], [0.01, 4.03, 15.32], [0.06, 4.06, 18.05], [-1.91, 2.03, 18.27], [1.07, 4.29, 31.61], [-1.63, 5.51, 31.73], [-2.81, 2.67, 31.08], [-0.86, 3.49, 29.67], [1.89, 4.62, 28.87], [-0.91, 5.8, 28.69], [0.58, 6.42, 26.77], [-0.64, 3.57, 26.32], [2.15, 4.73, 25.88], [-0.24, 1.38, 24.11], [-3.1, 2.51, 23.6], [-0.3, 3.68, 23.2], [1.14, 4.24, 21.27], [-0.06, 1.49, 21.01], [-2.89, 2.48, 20.34], [-4.54, 4.29, 31.61], [-3.24, 9.52, 31.73], [-4.41, 6.68, 31.08], [-2.46, 7.5, 29.67], [-3.72, 4.62, 28.87], [-6.52, 5.8, 28.69], [-5.03, 6.42, 26.77], [-2.24, 7.58, 26.32], [-3.46, 4.73, 25.88], [-1.87, 5.39, 24.12], [-4.68, 6.57, 23.55], [-1.87, 7.73, 23.25], [-4.39, 4.19, 21.32], [-1.75, 5.5, 21.06], [-4.67, 6.39, 20.25], [-6.14, 8.3, 31.61], [-8.85, 9.52, 31.73], [-6.02, 10.69, 31.08], [-8.08, 7.5, 29.67], [-5.32, 8.63, 28.87], [-8.12, 9.81, 28.69], [-6.64, 10.43, 26.77], [-7.85, 7.58, 26.32], [-5.06, 8.74, 25.88], [-3.44, 9.42, 24.14], [-6.28, 10.52, 23.59], [-7.48, 7.71, 23.19], [-6.08, 8.26, 21.19], [-7.3, 5.48, 21.05], [-6.13, 10.57, 20.32], [-7.75, 12.31, 31.61], [-10.45, 13.53, 31.73], [-11.63, 10.69, 31.08], [-9.68, 11.51, 29.67], [-10.93, 8.63, 28.87], [-9.73, 13.82, 28.69], [-12.25, 10.43, 26.77], [-9.46, 11.59, 26.32], [-10.67, 8.74, 25.88], [-9.08, 9.38, 24.14], [-11.9, 10.59, 23.59], [-9.1, 11.72, 23.28], [-7.65, 12.22, 21.36], [-8.97, 9.49, 21.12], [-11.61, 10.42, 20.28], [-13.36, 12.31, 31.61], [-0.03, 1.5, 31.73], [-13.23, 14.69, 31.08], [-11.28, 15.52, 29.67], [-12.54, 12.64, 28.87], [0.7, 1.79, 28.69], [2.18, 2.41, 26.77], [-15.07, 11.59, 26.32], [-12.28, 12.75, 25.88], [-10.66, 13.45, 24.14], [2.56, 2.55, 23.55], [-14.66, 11.77, 23.19], [-13.12, 12.26, 21.22], [-10.41, 13.54, 21.04], [-13.33, 14.55, 20.3]], "largest_force_eV_per_A": 0.014}, "notes_on_the_results": {"warnings": ["YP has few states at its Fermi level, which its faces, strain or doping can therefore move, and it's calculated without spin–orbit coupling."]}, "run_times": ["structure search with the learned potential PET-MAD and D3 (145 atoms): 211 s on 16 vCPUs (AMD EPYC).", "r²SCAN+rVV10 relaxation of a slab in our DFT code, 3 runs (70 to 145 atoms): 33 to 937 s each on 16 vCPUs (AMD EPYC, Intel Xeon).", "r²SCAN+rVV10 single point of a slab in our DFT code (145 atoms): 702 s on 60 vCPUs (AMD EPYC).", "r²SCAN+rVV10 single point of a slab in our DFT code (70 atoms): 204 s on 16 vCPUs (AMD EPYC).", "r²SCAN+rVV10 single point of a slab in our DFT code (75 atoms): 3,992 s on 16 vCPUs (AMD EPYC)."]}